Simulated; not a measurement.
{"formula": "AuTaS2", "space_group": "P6_3/mmc", "property": "band gap", "method": {"name": "HSE06, without phonons or spin–orbit coupling, but for the values that name the coupling", "program": "dft", "known_error": "In our tests HSE06 closed several narrow gaps, of up to 0.3 eV, and an optical one of 0.75 eV. A zero can also be false where the real crystal has a lower symmetry."}, "notes": ["The calculation keeps the crystal's symmetry, so it could miss a gap that needs orbitals or charges to order, or atoms to pair."], "caution": "The crystal's structure or ground state is in some doubt; see the notes after the results.", "structure": {"cell": {"a": 3.328, "c": 15.478}, "sites": [["Au", "2a", 0, 0, 0], ["Ta", "2c", "1/3", "2/3", 0.25], ["S", "4e", 0, 0, 0.1505]], "relaxed_in": "r²SCAN", "starting_structure": "a calculated one from the Alexandria database"}, "values": {"band_gap_eV": 0.0, "band_gap_with_spin_orbit_eV": 0.0}, "ground_state": {"method": "r²SCAN", "program": "dft", "energy_above_hull_meV_per_atom": 0, "band_gap_eV": 0.0, "band_gap_with_spin_orbit_eV": 0.0, "magnetic_order": "none"}, "notes_on_the_results": {"notes": ["The bands touch, cross or nearly do, so any gap is under 0.05 eV.", "The band edges aren't followed once the gap has closed, so how far the bands overlap or have crossed is unknown.", "When HSE06 is made self-consistent with spin–orbit coupling, any gap is still under 0.05 eV.", "The remaining notes are on the crystal's structure and ground state.", "The ground state's bands, in r²SCAN, touch or overlap only slightly, and that functional can close a real gap."]}, "run_times": {"this_property": ["HSE06 single point with band energies (8 atoms, 128 k-points, bands at 5 k-points): 25 s on 16 vCPUs (AMD EPYC).", "HSE06 single point (8 atoms, 128 k-points): 14 s on 16 vCPUs (AMD EPYC).", "HSE06+SOC single point with band energies (8 atoms, 128 k-points, bands at 3 k-points): 2.2 min on 16 vCPUs (AMD EPYC).", "Together these used 45 vCPU-minutes."]}}